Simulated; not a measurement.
{"material": "amorphous SiO₂/largely crystalline HfO₂ with an oxide layer of 75% Ra and 25% Ta", "family": "dipole layers between amorphous silica and largely crystalline hafnia", "design": {"dopant": "Ra", "codopant": "Ta", "share": 25}, "added_cations_1e14_per_cm2": {"Ra": 5.44, "Ta": 1.81}, "method": "Learned potentials made this structure. NEP89 quenched the two films, and PET-MAD relaxed them, and then, with every mass set to 25 u, melted the middle of the stack at 5000 K, held it at 3200 K for 4.5 ps, cooled it to 1400 K in 9 ps and then to 100 K, and relaxed it. r²SCAN at 500 eV (PAW, Γ point, dipole correction) then relaxed it for up to 12 steps, towards 0.12 eV/Å. Atoms tagged 0 stayed where the potentials put them, and those tagged 2 moved as one body. The undoped stacks' and crystalline oxides' values were calculated beforehand in the DFT code, with the same PAW files. A threshold shift is the vacuum step of a blank, which is the same stack with a layer of HfO₂, less this stack's.", "check_against_measurements": "This method missed its check: for six elements, differences between mean shifts were 0.32 V off, where 0.25 was allowed and predicting no change gives 0.44. That supports a large change's direction, and not its size. The other quantities are unchecked. No measured shift was compared for Ra.", "limits": "There is no silicon channel, gate metal or fixed charge, and the layer was put at the interface by hand. The potentials have no explicit long-range electrostatics. PET-MAD's energies favour large dipoles more than r²SCAN's do, so it probably exaggerates differences between layers. The slab's free faces can set its gap. The melt's height is fixed by an assumed volume for each oxide, which the added thickness mostly repeats.", "note": "This is one small glass. Its step scatters from glass to glass by 0.6 to 1.2 V, depending on the layer, so only the mean of many is a prediction. A state's shares are as the DFT code divides it among the atoms, and another division would give other shares.", "zero_of_the_shifts": "The blank only adds HfO₂ to HfO₂, which should shift nothing, yet its vacuum step lies 0.26 ± 0.05 V from that of the stack with no layer, for an unknown cause. So the zero of these shifts is unsure by about that much, and those from the blank were mostly more negative than the measured ones.", "threshold_shift_of_all_cells_V": {"mean": -0.951, "standard_error": 0.089, "cells": 128, "mean_from_the_stack_with_no_layer": -0.686}, "r2SCAN": {"vacuum_step_hafnia_less_silica_eV": -1.085, "slab_gap_eV": 3.34, "highest_filled_state_shares": {"Si": 0.05, "O": 0.94, "Hf": 0.0, "Ra": 0.01, "Ta": 0.0}, "lowest_empty_state_shares": {"Si": 0.01, "O": 0.51, "Hf": 0.06, "Ra": 0.4, "Ta": 0.03}, "threshold_shift_V": -0.307, "largest_force_left_eV_per_angstrom": 0.081, "dopants": {"Ra": {"effective_coordination_number": 5.08, "oxygen_bond_angstrom": 2.786, "share_of_its_oxygens_on_Si": 0.52, "share_of_its_oxygens_on_Hf": 0.35}, "Ta": {"effective_coordination_number": 4.19, "oxygen_bond_angstrom": 1.885, "share_of_its_oxygens_on_Si": 0.0, "share_of_its_oxygens_on_Hf": 0.67}}, "Si_O_Si_bridges": 45, "oxygens_on_one_Si": 6, "O_O_bonds": 0}, "structure_from_the_learned_potentials": {"cell_angstrom": [10.5, 10.5, 30.0], "elements": "Si O O O O O O O O O Si Si O Si O O O O O Si O O Si Si Si O O Si O O O O O Si Si Si Si O O O Si O Si O O Si O Si O O O O O O O Si Si O O Si O Si Si O O Si O O O O O Si Hf Hf O Hf Hf O O O Hf O Hf O O O O O O O O O O O Hf Hf O O O O O O O O O O O Hf O O O Hf O Hf Hf O Hf O O Hf O Hf Hf O O Hf O O Hf O O Hf Hf O Hf O O O Hf O Hf O O Hf O O O O Ra O O Ra Ta O Ra Ra Ta Ra O O O O Ra", "tags": "0100100000001111101000011001101000111101010101101010101100100110000111101112121222122222222111221122211212211212121112121222111221112121111212211111111111111111111", "positions_angstrom": [[1.001, 0.464, 6.244], [1.01, 9.098, 9.869], [0.733, 9.462, 5.617], [10.414, 1.648, 5.902], [3.06, 7.222, 9.998], [9.079, 9.995, 8.581], [3.467, 5.588, 7.456], [7.79, 6.24, 5.256], [2.524, 7.428, 5.63], [0.857, 7.606, 7.568], [3.625, 1.691, 6.707], [9.263, 5.832, 5.838], [8.864, 0.926, 12.145], [3.62, 9.517, 13.202], [2.853, 9.227, 11.781], [7.495, 4.382, 12.462], [9.169, 8.066, 11.734], [1.061, 4.887, 7.805], [0.813, 1.454, 12.891], [0.24, 6.236, 8.198], [2.949, 3.075, 7.194], [9.174, 3.035, 7.935], [0.988, 7.881, 5.966], [8.73, 4.358, 11.503], [4.209, 3.553, 10.21], [4.939, 6.402, 5.307], [7.831, 2.153, 5.877], [10.293, 1.686, 11.707], [10.482, 6.492, 9.749], [4.55, 7.909, 7.388], [4.997, 2.474, 9.379], [6.599, 3.22, 7.935], [0.977, 0.293, 7.849], [2.572, 4.368, 8.068], [7.577, 0.91, 11.142], [0.135, 10.312, 9.144], [10.153, 6.926, 11.28], [7.498, 9.844, 10.578], [10.41, 6.859, 5.246], [4.407, 6.511, 12.134], [3.802, 6.824, 6.422], [7.766, 2.111, 10.041], [9.294, 2.764, 6.312], [8.234, 4.614, 9.907], [5.089, 1.95, 6.04], [4.476, 6.558, 10.546], [2.721, 3.921, 9.632], [7.906, 3.385, 8.912], [9.914, 3.227, 11.45], [3.947, 0.714, 7.941], [3.88, 0.699, 13.147], [9.305, 6.053, 7.462], [0.137, 0.978, 10.262], [6.349, 5.993, 7.417], [4.881, 5.004, 10.17], [4.696, 1.277, 11.888], [7.565, 9.588, 8.911], [6.233, 4.165, 5.481], [1.187, 7.313, 11.827], [6.339, 5.727, 5.811], [6.504, 0.295, 8.686], [5.04, 0.873, 9.093], [2.065, 8.264, 10.783], [2.498, 0.951, 5.796], [7.126, 8.416, 7.892], [6.422, 2.822, 6.348], [9.533, 4.225, 5.586], [9.747, 5.566, 12.034], [5.672, 7.338, 9.741], [4.087, 2.837, 11.691], [4.496, 0.358, 10.541], [5.906, 7.376, 8.123], [1.831, 2.744, 20.614], [8.837, 2.793, 20.573], [3.598, 6.844, 20.888], [8.847, 7.003, 24.326], [5.35, 7.954, 20.572], [1.844, 8.257, 22.741], [3.636, 9.358, 21.056], [1.847, 0.282, 22.936], [3.596, 9.669, 23.225], [5.346, 8.257, 22.743], [6.874, 5.213, 19.146], [0.099, 5.853, 24.749], [3.596, 3.046, 24.696], [8.846, 5.53, 22.94], [0.096, 8.293, 24.698], [5.345, 3.007, 22.74], [7.092, 3.045, 24.695], [7.096, 8.296, 24.701], [3.598, 0.606, 24.75], [2.583, 9.251, 14.411], [3.513, 4.124, 21.068], [4.443, 4.231, 14.938], [3.597, 4.418, 23.225], [0.096, 9.668, 23.228], [5.454, 1.291, 19.011], [8.962, 8.14, 15.498], [0.097, 3.045, 24.694], [7.095, 0.606, 24.754], [1.847, 3.008, 22.74], [9.506, 7.015, 18.293], [8.841, 4.367, 19.118], [3.597, 5.855, 24.752], [4.953, 7.111, 15.639], [8.846, 8.257, 22.743], [5.348, 0.282, 22.936], [0.136, 0.176, 19.426], [1.712, 4.09, 19.053], [5.345, 5.532, 22.936], [6.677, 5.113, 17.083], [7.096, 9.668, 23.23], [3.579, 1.604, 20.745], [1.848, 7.002, 24.323], [5.364, 2.662, 20.628], [7.037, 4.122, 20.977], [7.13, 0.122, 19.405], [8.845, 0.281, 22.94], [0.041, 6.828, 20.853], [5.347, 1.753, 24.323], [0.105, 1.638, 20.863], [8.846, 1.754, 24.325], [5.346, 7.003, 24.326], [7.095, 5.856, 24.75], [1.902, 9.355, 19.174], [3.668, 0.114, 19.306], [7.137, 1.595, 20.875], [0.097, 0.606, 24.75], [1.848, 1.755, 24.323], [0.172, 9.406, 21.096], [8.939, 9.358, 19.31], [1.892, 8.011, 20.674], [7.095, 4.419, 23.225], [3.565, 0.078, 17.221], [0.097, 4.419, 23.224], [7.078, 9.341, 21.067], [7.521, 9.733, 17.389], [7.279, 6.838, 20.372], [8.887, 7.988, 20.726], [1.849, 5.533, 22.933], [0.122, 5.429, 19.405], [3.592, 8.296, 24.695], [8.846, 3.007, 22.741], [3.528, 5.376, 19.434], [8.876, 1.352, 19.05], [6.299, 1.264, 12.111], [1.792, 1.39, 18.934], [5.334, 9.292, 19.099], [2.375, 8.135, 16.798], [5.098, 8.948, 13.367], [1.839, 6.626, 19.064], [2.536, 2.297, 16.566], [9.076, 8.63, 17.269], [0.033, 9.802, 17.266], [2.652, 4.912, 13.085], [5.625, 9.85, 15.751], [4.994, 5.394, 16.278], [6.937, 6.884, 13.105], [0.086, 4.164, 21.056], [5.202, 4.001, 19.12], [5.208, 6.542, 18.993], [3.432, 5.225, 17.297], [10.418, 9.55, 13.635]]}, "structure_after_r2SCAN": {"cell_angstrom": [10.5, 10.5, 30.0], "elements": "Si O O O O O O O O O Si Si O Si O O O O O Si O O Si Si Si O O Si O O O O O Si Si Si Si O O O Si O Si O O Si O Si O O O O O O O Si Si O O Si O Si Si O O Si O O O O O Si Hf Hf O Hf Hf O O O Hf O Hf O O O O O O O O O O O Hf Hf O O O O O O O O O O O Hf O O O Hf O Hf Hf O Hf O O Hf O Hf Hf O O Hf O O Hf O O Hf Hf O Hf O O O Hf O Hf O O Hf O O O O Ra O O Ra Ta O Ra Ra Ta Ra O O O O Ra", "tags": "0100100000001111101000011001101000111101010101101010101100100110000111101112121222122222222111221122211212211212121112121222111221112121111212211111111111111111111", "positions_angstrom": [[1.001, 0.464, 6.244], [0.964, 9.037, 9.825], [0.733, 9.462, 5.617], [10.414, 1.648, 5.902], [2.987, 7.14, 9.931], [9.079, 9.995, 8.581], [3.467, 5.588, 7.456], [7.79, 6.24, 5.256], [2.524, 7.428, 5.63], [0.857, 7.606, 7.568], [3.625, 1.691, 6.707], [9.263, 5.832, 5.838], [8.854, 0.901, 12.14], [3.548, 9.436, 13.117], [2.85, 9.187, 11.662], [7.552, 4.27, 12.485], [9.06, 7.948, 11.736], [1.061, 4.887, 7.805], [0.79, 1.439, 12.91], [0.24, 6.236, 8.198], [2.949, 3.075, 7.194], [9.174, 3.035, 7.935], [0.988, 7.881, 5.966], [8.76, 4.299, 11.503], [4.232, 3.538, 10.19], [4.939, 6.402, 5.307], [7.831, 2.153, 5.877], [10.288, 1.639, 11.706], [10.462, 6.468, 9.744], [4.55, 7.909, 7.388], [4.998, 2.458, 9.346], [6.599, 3.22, 7.935], [0.977, 0.293, 7.849], [2.572, 4.368, 8.068], [7.574, 0.907, 11.128], [0.135, 10.284, 9.139], [10.111, 6.876, 11.283], [7.502, 9.844, 10.563], [10.41, 6.859, 5.246], [4.284, 6.39, 12.074], [3.802, 6.824, 6.422], [7.774, 2.099, 10.02], [9.294, 2.764, 6.312], [8.239, 4.601, 9.917], [5.089, 1.95, 6.04], [4.42, 6.502, 10.508], [2.724, 3.911, 9.633], [7.906, 3.385, 8.912], [9.945, 3.172, 11.38], [3.947, 0.714, 7.941], [3.858, 0.622, 13.096], [9.305, 6.053, 7.462], [0.154, 0.925, 10.274], [6.349, 5.993, 7.417], [4.902, 4.979, 10.063], [4.684, 1.24, 11.868], [7.565, 9.588, 8.911], [6.233, 4.165, 5.481], [1.127, 7.315, 11.821], [6.339, 5.727, 5.811], [6.504, 0.295, 8.686], [5.041, 0.859, 9.089], [2.022, 8.198, 10.736], [2.498, 0.951, 5.796], [7.126, 8.416, 7.892], [6.422, 2.822, 6.348], [9.533, 4.225, 5.586], [9.819, 5.479, 12.026], [5.616, 7.328, 9.728], [4.087, 2.804, 11.654], [4.498, 0.331, 10.516], [5.906, 7.376, 8.123], [1.426, 2.385, 20.481], [8.451, 2.414, 20.439], [3.209, 6.486, 20.759], [8.457, 6.598, 24.197], [4.955, 7.603, 20.438], [1.453, 7.853, 22.613], [3.245, 8.989, 20.944], [1.456, -0.122, 22.808], [3.206, 9.265, 23.097], [4.956, 7.853, 22.615], [6.509, 4.867, 19.026], [-0.291, 5.449, 24.621], [3.206, 2.642, 24.568], [8.456, 5.126, 22.811], [-0.294, 7.888, 24.57], [4.954, 2.602, 22.612], [6.702, 2.641, 24.567], [6.705, 7.891, 24.572], [3.207, 0.202, 24.621], [2.472, 9.171, 14.286], [3.116, 3.764, 20.937], [4.201, 4.317, 14.785], [3.206, 4.013, 23.096], [-0.294, 9.263, 23.099], [5.105, 0.954, 18.888], [8.658, 7.835, 15.383], [-0.293, 2.64, 24.566], [6.705, 0.201, 24.626], [1.456, 2.603, 22.612], [9.06, 6.664, 18.252], [8.462, 3.992, 19.002], [3.207, 5.451, 24.624], [4.6, 7.069, 15.792], [8.455, 7.853, 22.615], [4.958, -0.123, 22.807], [-0.242, -0.183, 19.297], [1.322, 3.744, 18.915], [4.955, 5.127, 22.808], [6.371, 4.883, 16.991], [6.706, 9.264, 23.101], [3.196, 1.262, 20.603], [1.458, 6.598, 24.195], [4.989, 2.304, 20.487], [6.654, 3.741, 20.864], [6.747, -0.246, 19.29], [8.455, -0.123, 22.812], [-0.354, 6.446, 20.765], [4.957, 1.348, 24.195], [-0.302, 1.261, 20.761], [8.456, 1.349, 24.196], [4.956, 6.598, 24.197], [6.704, 5.452, 24.621], [1.535, 9.021, 19.054], [3.282, -0.208, 19.16], [6.764, 1.218, 20.764], [-0.293, 0.201, 24.622], [1.457, 1.35, 24.195], [-0.209, 9.023, 20.968], [8.552, 9.014, 19.212], [1.503, 7.66, 20.532], [6.705, 4.014, 23.096], [3.14, -0.11, 17.157], [-0.293, 4.014, 23.096], [6.687, 8.962, 20.95], [7.138, 9.378, 17.29], [6.874, 6.472, 20.276], [8.497, 7.609, 20.583], [1.459, 5.128, 22.805], [-0.276, 5.091, 19.298], [3.202, 7.892, 24.567], [8.455, 2.602, 22.613], [3.133, 5.038, 19.304], [8.49, 1.006, 18.911], [6.289, 1.26, 12.079], [1.365, 1.071, 18.844], [4.939, 8.956, 18.986], [2.051, 7.935, 16.638], [5.01, 8.851, 13.347], [1.433, 6.288, 18.947], [2.122, 2.218, 16.579], [8.679, 8.285, 17.162], [-0.376, 9.474, 17.17], [2.343, 4.697, 12.821], [5.258, 9.953, 15.699], [4.661, 5.309, 16.265], [6.78, 6.763, 13.197], [-0.292, 3.789, 20.93], [4.83, 3.658, 18.989], [4.824, 6.19, 18.863], [3.044, 4.935, 17.186], [10.312, 9.457, 13.622]]}, "run_times": ["melt and quench of 2 cells with the learned potential PET-MAD, 64 runs (163 atoms): 2,093 to 5,482 s each on 4 vCPUs (AMD EPYC, Intel Xeon).", "r²SCAN relaxation, 128 runs (163 atoms): 359 to 2,235 s each on 16 vCPUs (AMD EPYC, Intel Xeon).", "HSE06 single point, 4 runs (163 atoms): 521 to 1,198 s each on 16 vCPUs (AMD EPYC, Intel Xeon)."]}